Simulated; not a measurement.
{"formula": "Hf6Ru7Ga16", "space_group": "Fm-3m", "property": "optical response and colour of a metal", "method": {"name": "r²SCAN", "program": "dft", "known_error": "In our tests on 21 metals, its reflectance near 633 nm missed the measured one by 4 percentage points in the median, but by 19 to 28 in copper, TiN and AuAl₂, and in an earlier test by 38 in VN."}, "notes": ["The spectrum is that of independent particles, without local fields or spin–orbit coupling. The free electrons' damping isn't calculated, but taken as 0.1 eV. The transitions between bands are smeared by 0.1 eV, and their lifetimes, which would smooth peaks and dips, are left out.", "A reflectance is a flat surface's at normal incidence, and the colour is that of its mirror reflection in daylight. They and ε are means over polarisations. The film is free-standing and has that mean ε, and the sunlight is AM1.5G. The sphere is far smaller than the wavelength, and a value for a range is a mean over photon energy.", "The lowest plasmon is taken as the first energy at which ε₁ rises through zero with an ε₂ under 2, or under 5 if that zero is sharp. The strongest peak of energy loss can lie far higher. Over 8 eV ε₁ often grazes zero, so the plasmon can be many eV wide, and another zero could have counted. Its energy hasn't been tested against measurement."], "values": {"unscreened_plasma_energy_of_free_electrons_eV": 2.46, "lowest_plasmon_eV": 18.18, "interband_onset_eV": null, "reflectance_percent": {"450 nm": 42, "550 nm": 52, "633 nm": 55, "650 nm": 56}, "permittivity_at_633_nm": {"ε1": -3.6, "ε2": 16}, "interband_ε2": {"0.5 eV": 108, "0.75 eV": 80, "1 eV": 45, "1.25 eV": 33, "1.5 eV": 25, "2 eV": 16, "3 eV": 10, "5 eV": 12}, "plasmonic_quality_−ε1/ε2_at_633_nm": 0.22, "colour_CIELAB": {"L*": 77, "a*": -3, "b*": 9, "C*": 9}, "sunlight_absorbed_by_an_opaque_piece_percent": 41, "daylight_through_a_10_nm_film_percent": 29, "absorption_of_a_small_sphere_in_water_um2_per_um3": {"400 to 700 nm": 20, "700 to 1350 nm": 5.2}, "mean_interband_ε2_from_800_to_2500_nm": 56}, "structure": {"cell": {"a": 12.26}, "sites": [["Hf", "24e", 0.2852, 0, 0], ["Ru", "4a", 0, 0, 0], ["Ru", "24d", 0, 0.25, 0.25], ["Ga", "32f", 0.1235, 0.1235, 0.1235], ["Ga", "32f", 0.345, 0.345, 0.345]], "relaxed_in": "r²SCAN", "starting_structure": "a calculated one from the Open Quantum Materials Database"}, "ground_state": {"method": "r²SCAN", "program": "dft", "energy_above_hull_meV_per_atom": 94, "magnetic_order": "none"}, "notes_on_the_results": {"notes": ["The mean ε₁ first rises through zero at 0.23 eV, but with an ε₂ of 156 that is too damped to count as a plasmon. The lowest zero that is sharp, or has little loss, is the plasmon at 18.18 eV.", "Up to 8 eV, the mean ε₂ of the transitions between bands has a local peak of 12 at 5.0 eV. It is already over 1 at 0.3 eV, the lowest energy that is looked at, so no onset is given. A clear window, in which it stays under 1 just above the plasmon, is looked for only where the plasmon lies under 5 eV.", "Between 0.5 and 5 eV, a small sphere of it in water absorbs with its most prominent peak at 3.15 eV, where its cross-section for each volume is 30 μm² per μm³ and ε is 1.2 + 8.6i. The sphere's plasmon needs ε₁ near −3.5 and a small ε₂."]}, "run_times": {"this_property": ["r²SCAN single point with independent-particle optics (29 atoms, 5×5×5 k-mesh, 443 bands, k·p interpolation between the k-points): 3.0 min on 4 vCPUs (AMD EPYC)."]}}